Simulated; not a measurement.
{"formula": "V4Cr2Mn3", "space_group": "P-3m1", "property": "electric field gradients and quadrupole couplings", "method": {"name": "r²SCAN", "program": "dft", "known_error": "In our tests on 74 crystals, none a known magnet or with a U, 83 quadrupole couplings lay typically 10% from the measured ones, but small ones can be far off, and in four salts with nearly degenerate d orbitals Fe's Mössbauer splittings were mostly 1.6 to 3 times too large."}, "notes": ["The gradients are for atoms at rest. Vzz is the tensor's principal value of largest size. A coupling is the size of eQVzz/h, for the isotope's tabulated quadrupole moment Q (Stone, IAEA, INDC(NDS)-0833, 2021). A site's number counts its element's sites in the structure's order.", "The gradients are those of the magnetic state, whose order, uneven filling of the orbitals or slight distortion can give a site a gradient or an asymmetry that the structure's symmetry forbids. Where it makes a site's atoms differ, the largest is given. An NQR line leaves out the hyperfine field of that order, which would split it.", "The remaining notes are on the crystal's structure and ground state.", "r²SCAN puts the magnetic metals Cr, Fe and Co too low in energy beside many of their compounds, so one that has been made can seem unstable, most of all where that element is among its competing phases.", "r²SCAN can give a metal moments that are too large, or that the real one lacks, and can choose the wrong order.", "r²SCAN's large moments on V made several metals' volumes over 5% too large in our tests."], "caution": "Some of these results are doubtful; see the notes after them.", "structure": {"cell": {"a": 4.193, "c": 7.646}, "sites": [["V", "2c", 0, 0, 0.3343], ["V", "2d", "1/3", "2/3", 0.1104], ["Cr", "2d", "1/3", "2/3", 0.7771], ["Mn", "1a", 0, 0, 0], ["Mn", "2d", "1/3", "2/3", 0.4398]], "relaxed_in": "r²SCAN", "starting_structure": "a calculated one from the Alexandria database"}, "values": {"sites": {"V1": {"Vzz_1e21_V_per_m2": 0.56, "asymmetry": 0.0, "Vzz_axis": "along c (along its bonds to Mn and V)", "isotope": "51V", "quadrupole_coupling_size_MHz": 0.7, "highest_NQR_line_MHz": 0.15}, "V2": {"Vzz_1e21_V_per_m2": -0.69, "asymmetry": 0.0, "Vzz_axis": "along c (along its bonds to Cr and Mn)", "isotope": "51V", "quadrupole_coupling_size_MHz": 0.873, "highest_NQR_line_MHz": 0.187}, "Cr": {"Vzz_1e21_V_per_m2": 0.14, "asymmetry": 0.0, "isotope": "53Cr", "quadrupole_coupling_size_MHz": 0.494, "highest_NQR_line_MHz": 0.247}, "Mn1": {"Vzz_1e21_V_per_m2": 0.72, "asymmetry": 0.0, "isotope": "55Mn", "quadrupole_coupling_size_MHz": 5.77, "highest_NQR_line_MHz": 1.73}, "Mn2": {"Vzz_1e21_V_per_m2": -0.34, "asymmetry": 0.0, "isotope": "55Mn", "quadrupole_coupling_size_MHz": 2.71, "highest_NQR_line_MHz": 0.813}}}, "ground_state": {"method": "r²SCAN", "program": "dft", "energy_above_hull_meV_per_atom": 42, "magnetic_order": "antiferromagnetic"}, "notes_on_the_results": {"notes": ["By Löwdin's projections, V1's d orbitals hold 4.00 electrons, and dxy + dx²−y² − (dxz + dyz)/2 − dz² is −0.04, with z along the axis of Vzz; V2's d orbitals hold 3.93 electrons, and dxy + dx²−y² − (dxz + dyz)/2 − dz² is −0.05, with z along the axis of Vzz. These counts move charge from anions to cations, so they compare only between sites with like neighbours, and to about 0.03 electron. A positive imbalance makes Vzz more positive, but uneven p orbitals, which aren't counted, often outweigh it.", "At Cr, Mn1 and Mn2, a coarser mesh of k-points may change the gradient by up to a quarter, or by 0.04 × 10²¹ V/m² where it is small."]}, "run_times": {"this_property": ["r²SCAN single point with electric field gradients, 2 runs (18 atoms, spin-polarised): 55 s (576 k-points) and 80 s (972 k-points) on 16 vCPUs (Intel Xeon).", "r²SCAN single point (18 atoms, 576 k-points, spin-polarised): 63 s on 16 vCPUs (Intel Xeon).", "Together these used 53 vCPU-minutes."]}}